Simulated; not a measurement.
{"material": "amorphous As₄₉Sb₁₆S₂₂Se₁₃", "family": "infrared chalcogenide glasses", "design": {"base": "As", "second": "Se", "second_percent": 13, "third": "S", "third_percent": 22, "fourth": "Sb", "fourth_percent": 16}, "nominal_atomic_percent": {"As": 49.0, "S": 22.0, "Sb": 16.0, "Se": 13.0}, "method": "One cell of this glass, which learned potentials quenched from the melt and DFT then relaxed. One cell's values scatter about the glass's. The melts were cooled under a load, which was chosen to bring six trial glasses near their measured densities. So fast a quench leaves more disorder than a real glass has, and the composition may really crystallise or unmix. VASP then calculated the cells in r²SCAN+rVV10 at one k-point, without spin. A cell counts as relaxed if no force is over 0.15 eV/Å. A learned potential proposes how the ions follow a strain or a field, and directions in which it slides are pinned. That can leave one cell's modulus a fifth too high. The moduli are Voigt's averages, an upper bound. Neighbours are counted within 0.4 Å of the sum of their covalent radii but not across four-membered rings, and their means are over the atoms. The mean bond length averages each kind of bond's median. The formation energy is from the elements' crystals and molecules, whose runs had their own cutoff and k-meshes, with no correction. The electrons' responses are plain r²SCAN's. The spectrum is of independent electrons on a finer mesh, with the empty bands raised by HSE06's shift. Tauc's line is fitted where α is 100,000 to 400,000 per cm. The index is at 1550 nm, from that spectrum alone. The index leaves out the defects' absorption, below the Tauc gap or under 0.25 eV in r²SCAN. A nearly gapless cell's index can be a fifth from the others'.", "check_against_measurements": {"summary": "Against measurements on chalcogenide films and glasses, this method's mean error, and its root-mean-square error in a change, were: density 3% low and 4% (32 cases, and 1 with no value); Young's modulus 14% low and 20% (32 cases); index 7% high and 11% (18 cases); dielectric constant κ 4% high and 24% (8 cases, and 2 with no value); Tauc gap 22% low and 29% (27 cases). Over amorphous materials of all sorts, they were 1% high and 2% for 50 bond lengths, and 1% high and 13% for 53 coordination numbers. Between like materials the Tauc gap did no better than predicting no change. There were too few cases to judge dielectric constant κ. No formation energy or thermal conductivity was compared.", "properties": {"density": {"bar": "met", "least_change_taken_as_resolved": "10%"}, "Young's modulus": {"bar": "missed, with an error in a change of 20%, against a bar of 13% and 44% for predicting no change", "least_change_taken_as_resolved": "22%"}, "refractive index": {"bar": "missed, with an error in a change of 11%, against a bar of 3.5% and 22% for predicting no change", "least_change_taken_as_resolved": "13%"}, "mean bond length": {"bar": "missed, with an error in a change of 2.7% among films, against a bar of 2% and 22% for predicting no change", "least_change_taken_as_resolved": "4%"}, "mean coordination number": {"bar": "missed, with an error in a change of 13% (15% among films), against a bar of 10% and 69% for predicting no change", "least_change_taken_as_resolved": "17%"}}, "failed": {"Tauc gap, between like materials": "an error in a change of 29%, against a bar of 9% and 24% for predicting no change"}}, "atoms_in_the_cell": {"As": 48, "S": 22, "Sb": 16, "Se": 13}, "density_g_per_cm3": 4.456, "youngs_modulus_gpa": 24.929, "mean_coordination": 2.707, "mean_bond_length_angstrom": 2.491, "formation_energy_ev_per_atom": -0.024, "refractive_index": 3.287, "tauc_gap_ev": 1.224, "bulk_modulus_gpa": 18.304, "shear_modulus_gpa": 9.791, "hse06_gap_between_levels_at_gamma_ev": 1.125, "failures": ["It gave no response to a field. The electrons didn't reach self-consistency."], "structure_from_the_learned_potential": {"cubic_cell_side_angstrom": 13.918, "positions_angstrom": {"As": [[10.609, 12.947, 5.307], [11.926, 12.933, 8.89], [7.661, 5.206, 9.268], [9.904, 7.665, 8.171], [2.496, 10.295, 4.132], [11.308, 0.466, 12.591], [11.245, 6.245, 6.703], [11.378, 8.166, 5.129], [2.626, 7.95, 5.032], [10.294, 3.043, 7.318], [6.306, 12.396, 13.415], [5.384, 2.024, 1.905], [13.522, 3.716, 11.392], [2.01, 12.422, 6.774], [5.61, 9.949, 13.289], [4.385, 7.128, 8.286], [3.463, 10.065, 1.838], [6.841, 9.845, 2.365], [0.779, 7.081, 10.427], [10.31, 2.698, 12.663], [0.099, 13.463, 10.0], [5.076, 7.888, 5.28], [3.94, 1.284, 13.874], [3.63, 7.601, 1.855], [13.6, 11.992, 6.164], [11.943, 13.662, 3.29], [5.517, 10.316, 5.195], [9.508, 4.78, 5.775], [7.744, 7.783, 6.961], [5.79, 7.617, 2.978], [0.288, 12.889, 3.93], [0.212, 10.533, 3.119], [8.979, 2.136, 10.636], [9.908, 4.095, 9.495], [7.305, 8.996, 9.955], [1.293, 10.841, 0.909], [2.325, 8.324, 7.49], [11.08, 9.653, 7.17], [12.335, 0.159, 6.73], [10.252, 0.001, 10.413], [8.093, 9.718, 13.153], [0.816, 6.372, 7.987], [7.358, 5.37, 6.836], [1.936, 0.966, 6.742], [5.151, 9.807, 10.824], [9.925, 12.86, 0.182], [8.81, 0.795, 4.957], [7.96, 10.131, 4.582]], "S": [[3.629, 1.811, 3.384], [12.5, 2.834, 0.949], [4.913, 4.157, 1.24], [8.713, 11.925, 7.98], [11.769, 5.572, 3.319], [4.169, 12.963, 13.827], [12.065, 8.478, 0.808], [9.158, 0.352, 1.702], [12.508, 6.747, 10.987], [7.518, 4.533, 12.568], [6.083, 3.586, 9.468], [8.606, 8.919, 1.29], [5.275, 1.686, 12.111], [13.625, 8.156, 5.042], [3.175, 4.6, 5.782], [12.929, 9.288, 8.441], [0.143, 2.711, 4.019], [1.029, 0.211, 1.394], [4.172, 1.244, 6.997], [13.365, 10.373, 11.866], [8.4, 7.907, 4.802], [0.972, 2.095, 12.411]], "Sb": [[8.144, 2.18, 0.262], [11.725, 2.855, 3.244], [12.204, 6.002, 0.863], [1.843, 11.596, 9.307], [5.216, 4.115, 11.754], [0.298, 8.705, 13.534], [0.125, 13.725, 12.92], [0.302, 5.909, 4.168], [11.714, 9.049, 10.593], [4.863, 2.861, 5.286], [6.919, 5.615, 0.89], [2.943, 4.768, 8.281], [8.751, 11.284, 10.378], [6.506, 13.03, 7.71], [1.802, 1.509, 9.361], [1.024, 2.628, 1.645]], "Se": [[8.689, 3.89, 2.107], [6.783, 12.871, 11.031], [5.275, 10.711, 7.541], [0.811, 6.105, 1.543], [4.59, 7.099, 13.669], [6.852, 13.316, 5.053], [1.609, 5.143, 11.584], [13.404, 3.198, 9.125], [8.227, 7.784, 11.802], [11.635, 11.951, 1.603], [3.493, 13.355, 10.116], [8.3, 1.725, 7.12], [4.099, 7.592, 10.643]]}}, "structure_relaxed_by_dft": {"cubic_cell_side_angstrom": 13.945, "positions_angstrom": {"As": [[10.615, 12.932, 5.309], [11.987, 12.955, 8.885], [7.721, 5.166, 9.229], [9.847, 7.674, 8.24], [2.45, 10.189, 4.124], [11.384, 0.326, 12.592], [11.222, 6.31, 6.744], [11.38, 8.2, 5.139], [2.637, 7.878, 4.985], [10.405, 3.066, 7.249], [6.264, 12.484, 13.431], [5.444, 2.109, 1.939], [13.529, 3.723, 11.522], [1.967, 12.411, 6.827], [5.482, 10.026, 13.292], [4.299, 7.338, 8.3], [3.513, 10.132, 1.846], [6.851, 9.904, 2.366], [0.664, 7.058, 10.313], [10.399, 2.572, 12.661], [0.089, 13.55, 10.071], [5.092, 7.906, 5.275], [3.95, 1.401, 13.939], [3.799, 7.639, 1.763], [13.575, 11.934, 6.21], [11.967, 13.632, 3.301], [5.448, 10.341, 5.176], [9.56, 4.809, 5.754], [7.704, 7.768, 6.994], [5.912, 7.663, 2.971], [0.265, 12.733, 3.957], [0.206, 10.386, 3.035], [9.078, 2.154, 10.578], [10.021, 4.135, 9.435], [7.206, 9.116, 9.944], [1.332, 10.831, 0.848], [2.138, 8.291, 7.394], [11.002, 9.674, 7.207], [12.368, 0.128, 6.703], [10.307, 0.004, 10.394], [7.966, 9.738, 13.099], [0.815, 6.202, 7.904], [7.393, 5.34, 6.802], [1.895, 0.932, 6.776], [5.041, 9.957, 10.818], [9.982, 12.737, 0.193], [8.835, 0.777, 4.982], [7.938, 10.19, 4.606]], "S": [[3.686, 1.896, 3.402], [12.532, 2.81, 1.0], [5.03, 4.223, 1.196], [8.677, 11.919, 8.014], [11.77, 5.595, 3.323], [4.13, 13.095, 13.759], [12.085, 8.436, 0.765], [9.253, 0.263, 1.672], [12.436, 6.705, 10.964], [7.656, 4.499, 12.568], [6.184, 3.512, 9.486], [8.617, 9.067, 1.227], [5.233, 1.757, 12.126], [13.635, 8.212, 5.21], [3.266, 4.566, 5.843], [12.842, 9.358, 8.531], [0.134, 2.723, 4.085], [1.086, 0.199, 1.437], [4.163, 1.183, 7.044], [13.19, 10.397, 11.946], [8.478, 7.994, 4.872], [0.995, 2.154, 12.568]], "Sb": [[8.221, 2.066, 0.23], [11.75, 2.938, 3.31], [12.348, 5.978, 0.879], [1.829, 11.653, 9.404], [5.327, 4.169, 11.746], [0.266, 8.727, 13.481], [0.224, 13.767, 13.023], [0.347, 5.995, 4.269], [11.592, 9.007, 10.646], [4.93, 2.792, 5.358], [7.109, 5.611, 0.853], [3.114, 4.866, 8.326], [8.724, 11.325, 10.437], [6.488, 13.058, 7.729], [1.815, 1.523, 9.386], [1.013, 2.648, 1.695]], "Se": [[8.805, 3.778, 2.057], [6.86, 13.035, 11.086], [5.216, 10.756, 7.527], [0.903, 6.223, 1.653], [4.95, 7.195, 13.659], [6.841, 13.381, 5.062], [1.587, 5.217, 11.567], [13.286, 3.103, 9.295], [8.031, 7.773, 11.758], [11.594, 11.824, 1.731], [3.529, 13.438, 10.079], [8.405, 1.722, 7.168], [3.938, 7.763, 10.65]]}}, "run_times": ["melt and quench on a learned NEP in LAMMPS, and an anneal on PET-MAD-S 1.6, 6 runs (99 to 101 atoms): 826 to 1,310 s each on 4 vCPUs (AMD EPYC, Intel Xeon).", "r²SCAN+rVV10 relaxation in VASP, 6 runs (99 to 101 atoms): 473 to 944 s each on 16 vCPUs (AMD EPYC, Intel Xeon).", "r²SCAN response to a field in VASP, with no result: 4,460 s on 16 vCPUs (AMD EPYC).", "r²SCAN+rVV10 elastic constants in VASP, 6 runs (99 to 101 atoms): 581 to 1,004 s each on 16 vCPUs (AMD EPYC, Intel Xeon).", "HSE06 levels in VASP, 4 runs (99 to 101 atoms): 143 to 233 s each on 16 vCPUs (AMD EPYC, Intel Xeon).", "r²SCAN optical spectrum in VASP, 4 runs (99 to 101 atoms): 532 to 679 s each on 16 vCPUs (AMD EPYC, Intel Xeon).", "r²SCAN response to a field in VASP, 3 runs (99 to 101 atoms): 2,484 to 4,736 s each on 16 vCPUs (AMD EPYC).", "r²SCAN+rVV10 force constants in VASP, 2 runs (101 atoms): 449 to 452 s each on 16 vCPUs (Intel Xeon)."]}